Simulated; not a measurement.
{"formula": "WMoS4", "space_group": "Amm2", "property": "shifts of the vibrations at Γ with pressure", "method": {"name": "harmonic modes at Γ, from force constants by displacements in r²SCAN+rVV10, in cells with 2% less and more volume, with the shape and atoms relaxed", "program": "The DFT code, with our own scripts for the modes and their slopes", "known_error": "In our tests on 14 insulators without moments, half of 62 measured slopes, all under 10 cm⁻¹ per GPa, were met within 0.4, and nine in ten within 1.1."}, "notes": ["A Grüneisen parameter is −d ln ν/d ln V, and a slope is that times the frequency over the bulk modulus, both at zero pressure and 0 K.", "In our tests, two codes' Grüneisen parameters differed by up to 0.15 for lines above 170 cm⁻¹, and mostly by up to 0.4 for those from 90 to 150, and none under 90 was compared. For a line near 90 cm⁻¹ that pressure softens fast, they were −5.9 and −4.4.", "Polar modes are taken at their transverse frequencies.", "Wavevectors q are in the reciprocal axes of the conventional cell. After ≡ comes the shortest equivalent one.", "The values leave out spin–orbit coupling.", "The remaining notes are on the crystal's structure and ground state.", "The gap in r²SCAN+rVV10 is typically 20 to 30% too narrow, by our tests."], "caution": "Some of these results are doubtful; see the notes after them.", "values": {"highest_mode_slope_cm-1_per_GPa": 1.8, "highest_mode_gruneisen_parameter": 0.14, "least_gruneisen_parameter_of_modes_from_50_cm-1": 0.07, "modes": [{"frequency_cm-1": 150, "symmetry": "B1", "allowed_in": "Raman and infrared", "gruneisen_parameter": 0.5, "slope_cm-1_per_GPa": 2.0, "kinetic_energy_and_motion": "Mo 36%, S 33%, W 31%"}, {"frequency_cm-1": 166, "symmetry": "B2", "allowed_in": "Raman and infrared", "gruneisen_parameter": 0.4, "slope_cm-1_per_GPa": 1.8, "kinetic_energy_and_motion": "Mo 39%, W 34%, S 27%"}, {"frequency_cm-1": 203, "symmetry": "A1", "allowed_in": "Raman and infrared", "gruneisen_parameter": 0.07, "slope_cm-1_per_GPa": 0.4, "kinetic_energy_and_motion": "Mo 41%, W 40%, S 19%"}, {"frequency_cm-1": 289, "symmetry": "B2", "allowed_in": "Raman and infrared", "gruneisen_parameter": 0.13, "slope_cm-1_per_GPa": 1.0, "kinetic_energy_and_motion": "S 100%"}, {"frequency_cm-1": 294, "symmetry": "A2", "allowed_in": "Raman", "gruneisen_parameter": 0.41, "slope_cm-1_per_GPa": 3.3, "kinetic_energy_and_motion": "S 100%"}, {"frequency_cm-1": 317, "symmetry": "A2", "allowed_in": "Raman", "gruneisen_parameter": 0.21, "slope_cm-1_per_GPa": 1.8, "kinetic_energy_and_motion": "S 100%"}, {"frequency_cm-1": 346, "symmetry": "B1", "allowed_in": "Raman and infrared", "gruneisen_parameter": 0.31, "slope_cm-1_per_GPa": 2.9, "kinetic_energy_and_motion": "S 76%, W 23%; stretches W–S"}, {"frequency_cm-1": 347, "symmetry": "B2", "allowed_in": "Raman and infrared", "gruneisen_parameter": 0.53, "slope_cm-1_per_GPa": 5.0, "kinetic_energy_and_motion": "S 99%; stretches W–S and Mo–S"}, {"frequency_cm-1": 367, "symmetry": "A1", "allowed_in": "Raman and infrared", "gruneisen_parameter": 0.22, "slope_cm-1_per_GPa": 2.2, "kinetic_energy_and_motion": "S 98%"}, {"frequency_cm-1": 372, "symmetry": "A1", "allowed_in": "Raman and infrared", "gruneisen_parameter": 0.19, "slope_cm-1_per_GPa": 1.9, "kinetic_energy_and_motion": "S 70%, Mo 17%; stretches W–S"}, {"frequency_cm-1": 378, "symmetry": "B2", "allowed_in": "Raman and infrared", "gruneisen_parameter": 0.32, "slope_cm-1_per_GPa": 3.2, "kinetic_energy_and_motion": "S 79%; stretches W–S"}, {"frequency_cm-1": 381, "symmetry": "B1", "allowed_in": "Raman and infrared", "gruneisen_parameter": 0.2, "slope_cm-1_per_GPa": 2.1, "kinetic_energy_and_motion": "S 60%, Mo 39%; stretches Mo–S"}, {"frequency_cm-1": 406, "symmetry": "A1", "allowed_in": "Raman and infrared", "gruneisen_parameter": 0.17, "slope_cm-1_per_GPa": 1.9, "kinetic_energy_and_motion": "S 81%, Mo 16%; stretches Mo–S"}, {"frequency_cm-1": 422, "symmetry": "A1", "allowed_in": "Raman and infrared", "gruneisen_parameter": 0.36, "slope_cm-1_per_GPa": 4.1, "kinetic_energy_and_motion": "S 100%; stretches W–S"}, {"frequency_cm-1": 458, "symmetry": "B2", "allowed_in": "Raman and infrared", "gruneisen_parameter": 0.14, "slope_cm-1_per_GPa": 1.8, "kinetic_energy_and_motion": "S 64%, Mo 29%; stretches Mo–S"}], "bulk_modulus_GPa": 37, "percent_change_of_axes_for_1_percent_of_volume": {"a": 0.07, "b": 0.83, "c": 0.11}}, "structure": {"cell": {"a": 3.179, "b": 12.642, "c": 5.488}, "sites": [["W", "2a", 0, 0, 0], ["Mo", "2b", 0.5, 0, 0.4978], ["S", "4d", 0, 0.1233, 0.3319], ["S", "4e", 0.5, 0.1231, 0.8329]], "relaxed_in": "r²SCAN+rVV10", "starting_structure": "a calculated one from the Open Quantum Materials Database"}, "ground_state": {"method": "r²SCAN+rVV10", "program": "dft", "energy_above_hull_meV_per_atom": 3, "magnetic_order": "none"}, "notes_on_the_results": {"notes": ["Its harmonic spectrum, by frozen waves, has a mode of 19i cm⁻¹ at the zone-boundary point q = (0, 0, 1) ≡ (0, 1, 0), so the crystal may distort at 0 K, and all of this is for the undistorted structure.", "The remaining notes are on the crystal's structure and ground state.", "The crystal's relaxation moved far from the starting structure."]}, "run_times": {"this_property": ["r²SCAN+rVV10 relaxation in a fixed cell, 6 runs (6 atoms, 324 k-points): from 6 s (3 steps) to 11 s (5 steps) on 16 vCPUs (AMD EPYC), summing to 51 s.", "r²SCAN+rVV10 finite-difference Γ-point phonons with their ground state, 3 runs (6 atoms, 168 k-points): 26 to 29 s each on 16 vCPUs (AMD EPYC), summing to 83 s.", "Together these used 36 vCPU-minutes."]}}